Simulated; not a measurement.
{"formula": "C8H20Cu4N2O18P4", "space_group": "P-1", "property": "effective masses", "method": {"name": "r²SCAN+rVV10 without spin–orbit coupling or phonons, as the bare bands' conductivity masses, averaged over each edge's carriers at 300 K", "program": "The DFT code and BoltzTraP2 26.3.1"}, "notes": ["A carrier's mass is the harmonic mean over directions.", "The distance to the next band is the least at one k-point, among the states within 0.1 eV of the edge.", "The moments are held in their order, which a real crystal may have lost at 300 K. Another order, even of nearly the same energy, can halve or double a heavy mass.", "Values are capped at 50 mₑ. A heavier mass is only rough, and the interpolation's noise can make it far too light.", "The remaining notes are on the crystal's structure and ground state.", "r²SCAN binds monovalent Cu in oxides too weakly against divalent Cu and the metal, by about 0.1 eV for each Cu atom in our test against measurement. So it makes Cu₂O unstable against CuO and Cu, though the real one is stable.", "Without a U, the gap in r²SCAN+rVV10 of a compound with moments on an open d shell can be several times too narrow.", "r²SCAN+rVV10 can choose the wrong magnetic order, or give one to a crystal that really has none."], "caution": "Some of these results are doubtful; see the notes after them.", "values": {"electron_mass_mₑ": "over 50", "electron_masses_by_direction_mₑ": {"at 6° from the normal to the bc plane": 26, "at 5° from [01−1]": "over 50", "at 14° from [011]": "over 50"}, "electron_density_of_states_mass_mₑ": 15, "effective_density_of_conduction_states_at_300_K_per_cm3": 1.4e+21, "distance_to_the_next_conduction_band_of_its_spin_eV": 0.0, "hole_mass_mₑ": 48, "hole_masses_by_direction_mₑ": {"at 11° from [011]": 30, "at 6° from the normal to the bc plane": 49, "at 9° from [01−1]": "over 50"}, "hole_density_of_states_mass_mₑ": 11, "effective_density_of_valence_states_at_300_K_per_cm3": 9.3e+20, "distance_to_the_next_valence_band_of_its_spin_eV": 0.29}, "structure": {"cell": {"a": 6.251, "b": 7.887, "c": 10.754, "alpha": 87.47, "beta": 88.65, "gamma": 83.53}, "sites": [["N", "2i", 0.009, 0.1427, 0.4234], ["H", "2i", 0.0219, 0.6738, 0.928], ["H", "2i", 0.1671, 0.9733, 0.7025], ["H", "2i", 0.1832, 0.2358, 0.561], ["H", "2i", 0.2125, 0.2649, 0.1149], ["H", "2i", 0.2622, 0.6858, 0.4254], ["H", "2i", 0.2758, 0.3389, 0.7996], ["H", "2i", 0.3748, 0.8646, 0.9021], ["H", "2i", 0.3757, 0.8651, 0.3555], ["H", "2i", 0.3703, 0.0687, 0.8927], ["H", "2i", 0.4607, 0.3115, 0.5728], ["Cu", "1a", 0, 0, 0], ["Cu", "1e", 0.5, 0.5, 0], ["Cu", "2i", 0.0092, 0.3581, 0.3195], ["C", "2i", 0.0952, 0.9851, 0.6115], ["C", "2i", 0.1037, 0.1291, 0.5339], ["C", "2i", 0.3978, 0.7263, 0.371], ["C", "2i", 0.4165, 0.64, 0.2474], ["P", "2i", 0.1613, 0.6751, 0.1632], ["P", "2i", 0.4866, 0.4078, 0.2728], ["O", "2i", 0.0069, 0.4095, 0.7559], ["O", "2i", 0.0633, 0.2405, 0.1253], ["O", "2i", 0.0923, 0.8649, 0.1462], ["O", "2i", 0.2068, 0.5873, 0.0388], ["O", "2i", 0.2986, 0.6185, 0.664], ["O", "2i", 0.3022, 0.9734, 0.9307], ["O", "2i", 0.3111, 0.3421, 0.3561], ["O", "2i", 0.4188, 0.2963, 0.8336], ["O", "2i", 0.4924, 0.3322, 0.1418]], "relaxed_in": "r²SCAN+rVV10", "starting_structure": "a measured one from the Crystallography Open Database"}, "ground_state": {"method": "r²SCAN+rVV10", "program": "dft", "energy_above_hull_meV_per_atom": 198, "magnetic_order": "antiferromagnetic"}, "notes_on_the_results": {"notes": ["Electrons: 25.9 mₑ at 6° from the normal to the bc plane, 210 at 5° from [01−1] and 320 at 14° from [011], with a harmonic mean of 65. Their density-of-states mass, with all bands and valleys, is 14.7 mₑ. At the edge's own wavevector, the next band of its spin lies 0.06 eV higher. Among the states within 0.1 eV of the edge, that vertical distance falls to zero.", "Holes: 29.5 mₑ at 11° from [011], 48.9 at 6° from the normal to the bc plane and 120 at 9° from [01−1], with a harmonic mean of 47.7. Their density-of-states mass, with all bands and valleys, is 11.1 mₑ. At the edge's own wavevector, the next band of its spin lies 0.32 eV lower. Among the states within 0.1 eV of the edge, that vertical distance falls to about 0.29 eV.", "The gap of these bands, 1.52 eV, is well under HSE06's, 4.03, but HSE06 can overstate the gaps of such compounds, so either may be the nearer.", "The magnetic cell is twice as large as the crystal's primitive cell. That folds the bands, so the next band can be the same one, brought from another wavevector.", "A check of the slopes at some points suggests that the interpolation makes the electrons about 13% too heavy."], "on_the_method": {"known_error": "We have no test on magnets or on bands as narrow as its electrons' and holes', whose masses depend strongly on the functional, and whose real carriers often hop as small polarons."}}, "run_times": {"this_property": ["r²SCAN+rVV10 single point with band energies, 7 runs (112 atoms, 45 k-points, spin-polarised): from 71 s (bands at 2 k-points) to 7.5 min (bands at 160 k-points) on 16 vCPUs (AMD EPYC), summing to 30 min.", "BoltzTraP2, band interpolation and Boltzmann transport (112 atoms, 16 bands, 31 irreducible k-points): 3 s on 4 vCPUs (AMD EPYC).", "Together these used 8.0 vCPU-hours."]}}